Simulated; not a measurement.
{"formula": "Sr8Sb4OF2", "space_group": "I4/mmm", "property": "band gap", "method": {"name": "HSE06, without phonons or spin–orbit coupling, but for the values that name the coupling", "program": "dft", "known_error": "In our tests on 150 semiconductors to which it gave 1 to 4 eV, HSE06 missed the measured gap by 0.3 eV on average, and was up to about 1 eV too narrow in ionic ones."}, "notes": ["The change that spin–orbit coupling makes to the gap is from HSE06 made self-consistent with it.", "In our tests on 16 gaps under 4 eV, HSE06 with the coupling was 0.2 eV narrower than measured on average, and it can be 1 eV narrower in an ionic crystal.", "Coordinates of k are in the reciprocal axes of the conventional cell."], "values": {"band_gap_eV": 1.54, "gap_type": "direct", "valence_top_at": "zone-boundary point k = (0, 0, 1)", "conduction_bottom_at": "zone-boundary point k = (0, 0, 1)", "least_direct_gap_eV": 1.54, "band_gap_with_spin_orbit_eV": 1.35, "least_direct_gap_with_spin_orbit_eV": 1.35}, "structure": {"cell": {"a": 4.909, "c": 35.729}, "sites": [["Sr", "4c", 0, 0.5, 0], ["Sr", "4d", 0, 0.5, 0.25], ["Sr", "4e", 0, 0, 0.0828], ["Sr", "4e", 0, 0, 0.3407], ["Sb", "4e", 0, 0, 0.1781], ["Sb", "4e", 0, 0, 0.4333], ["O", "2a", 0, 0, 0], ["F", "4e", 0, 0, 0.2715]], "relaxed_in": "r²SCAN+rVV10", "starting_structure": "a calculated one, made by putting other elements into a structure from the Materials Project or the Crystallography Open Database and relaxing it with the learned potential PET-OMat"}, "ground_state": {"method": "r²SCAN+rVV10", "program": "dft", "energy_above_hull_meV_per_atom": 17, "band_gap_eV": 1.31, "band_gap_with_spin_orbit_eV": 1.14, "magnetic_order": "none"}, "run_times": {"this_property": ["HSE06 single point with band energies, 2 runs (15 atoms): 27 s (25 k-points, bands at 1 k-point) and 47 s (49 k-points, bands at 3 k-points) on 16 vCPUs (AMD EPYC).", "HSE06+SOC single point with band energies (15 atoms, 25 k-points, bands at 1 k-point): 4.4 min on 16 vCPUs (AMD EPYC).", "Together these used 91 vCPU-minutes."]}}